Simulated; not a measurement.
{"formula": "Y2CH2", "space_group": "P-3m1", "property": "electric field gradients and quadrupole couplings", "method": {"name": "r²SCAN", "program": "dft", "known_error": "In our tests on 74 crystals, 83 quadrupole couplings of various elements lay typically 10% from the measured ones, and within 25% four times in five, though small ones can be far off."}, "notes": ["The gradients are for atoms at rest. Vzz is the tensor's principal value of largest size. A coupling is the size of eQVzz/h, for the isotope's tabulated quadrupole moment Q (Stone, IAEA, INDC(NDS)-0833, 2021).", "Our tests had no ²H. Where water or a CH₃, NH₃ or NH₄ group turns, a measured coupling is an average, and can be far smaller."], "caution": "Some of these results are doubtful; see the notes after them.", "structure": {"cell": {"a": 3.665, "c": 6.007}, "sites": [["Y", "2d", "1/3", "2/3", 0.2245], ["C", "1a", 0, 0, 0], ["H", "2d", "1/3", "2/3", 0.6102]], "relaxed_in": "r²SCAN", "starting_structure": "a measured one, of the deuterated compound, from the Crystallography Open Database"}, "values": {"sites": {"Y": {"Vzz_1e21_V_per_m2": 1.36, "asymmetry": 0.0}, "C": {"Vzz_1e21_V_per_m2": 0.61, "asymmetry": 0.0}, "H": {"Vzz_1e21_V_per_m2": 0.05, "asymmetry": 0.0, "Vzz_axis": "along c (towards a neighbouring Y)", "isotope": "2H", "quadrupole_coupling_size_MHz": 0.0038, "highest_NQR_line_MHz": 0.0028}}}, "ground_state": {"method": "r²SCAN", "program": "dft", "energy_above_hull_meV_per_atom": 0, "magnetic_order": "none"}, "notes_on_the_results": {"notes": ["At Y and C, a coarser mesh of k-points may change the gradient by up to a quarter, or by 0.04 × 10²¹ V/m² where it is small."]}, "run_times": {"this_property": ["r²SCAN single point with electric field gradients (5 atoms, 6,776 k-points): 7 s on 16 vCPUs (AMD EPYC).", "r²SCAN single point with electric field gradients (5 atoms, 3,179 k-points): 6 s on 4 vCPUs (AMD EPYC).", "Together these used 2.3 vCPU-minutes."]}}